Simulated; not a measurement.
{"formula": "GaCl4", "space_group": "C2/m", "property": "spin–orbit splittings at the band edges", "method": {"name": "r²SCAN with spin–orbit coupling", "program": "dft", "known_error": "In our tests on 11 semiconductors with no atom heavier than tellurium, r²SCAN's split-off energies were typically 5% under the measured ones (in Carrier and Wei, arXiv:cond-mat/0403409), while its gaps are usually too narrow, and its spin splittings have had only one test against measurement (Sakano et al., arXiv:1205.3005)."}, "notes": ["The bands, and so the gap, were made self-consistent with spin–orbit coupling, with no atom moved.", "The crystal has an inversion, which with time reversal keeps every level twofold, so no band's spins are split.", "Coordinates of k are in the reciprocal axes of the conventional cell.", "The remaining notes are on the crystal's structure and ground state.", "In a crystal of molecules, the gap in r²SCAN+rVV10 was typically 35 to 45% narrower than by G₀W₀ in our tests."], "values": {"r²SCAN_gap_without_the_coupling_eV": 3.24, "r²SCAN_gap_with_the_coupling_eV": 3.23, "valence_top_at": "Γ", "conduction_bottom_at": "near k = (0.42, 0, 0)", "valence_spin_splitting_meV": 0, "valence_spin_splitting_coefficient_α_eV_Å": 0, "conduction_spin_splitting_meV": 0, "conduction_spin_splitting_coefficient_α_eV_Å": 0}, "structure": {"cell": {"a": 12.157, "b": 6.737, "c": 6.822, "beta": 94.01}, "sites": [["Ga", "4i", 0.1287, 0, 0.082], ["Cl", "4g", 0, 0.2422, 0], ["Cl", "4i", 0.1663, 0, 0.3886], ["Cl", "4i", 0.252, 0, 0.876], ["Cl", "4i", 0.418, 0, 0.4659]], "relaxed_in": "r²SCAN+rVV10", "starting_structure": "a calculated one from the Open Quantum Materials Database"}, "ground_state": {"method": "r²SCAN+rVV10", "program": "dft", "energy_above_hull_meV_per_atom": 6, "magnetic_order": "none"}, "notes_on_the_results": {"notes": ["Without the coupling, neither edge is a threefold level that lies clear of the other bands, so no split-off energy is given.", "The remaining notes are on the crystal's structure and ground state.", "The crystal's relaxation began in space group P-1 with 10 atoms in the primitive cell, and ended within 0.03 Å of the higher symmetry of space group C2/m."]}, "run_times": {"this_property": ["r²SCAN single point (10 atoms, 48 k-points): 6 s on 4 vCPUs (AMD EPYC).", "r²SCAN single point (10 atoms, 168 k-points): 10 s on 16 vCPUs (AMD EPYC).", "r²SCAN single point with band energies (10 atoms, 48 k-points, bands at 113 k-points): 10 s on 16 vCPUs (Intel Xeon).", "r²SCAN single point with band energies (10 atoms, 48 k-points, bands at 22 k-points): 7 s on 4 vCPUs (AMD EPYC).", "r²SCAN+SOC single point with band energies (10 atoms, 48 k-points, with a search for the band edges over many further k-points): 13 s on 16 vCPUs (AMD EPYC).", "Together these used 9.7 vCPU-minutes."]}}